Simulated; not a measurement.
{"formula": "Mg6ZnMnO8", "space_group": "P4/mmm", "property": "magnetic ground state among collinear orders", "method": {"name": "r²SCAN+U (U = 1.7 eV on Mn)", "program": "dft", "known_error": "On oxides and halides with a U in our tests, it told rightly whether a magnet has a net moment or is an antiferromagnet in 158 of 184, missed measured ordered moments by 0.3 μB on average, and gave an order to 10 of 11 that really have none. Its competing phases and elements may have used one too. Put on one zero, their energies agreed within 0.13 meV per atom in nine of ten, but about one magnetic run in fifty ended in another state."}, "notes": ["The moments are spins alone, and a site's is that within a sphere whose radius is about 0.4 of its atom's shortest bond.", "A label such as O4 counts that element's sites, in the structure's order.", "In our tests on oxides of divalent Mn or Ni, the gap in r²SCAN with a U was mostly too narrow, by up to 1.8 eV."], "caution": "Some of these results are doubtful; see the notes after them.", "structure": {"cell": {"a": 4.256, "c": 8.495}, "sites": [["Mg", "1a", 0, 0, 0], ["Mg", "1b", 0, 0, 0.5], ["Mg", "4i", 0, 0.5, 0.247], ["Zn", "1c", 0.5, 0.5, 0], ["Mn", "1d", 0.5, 0.5, 0.5], ["O", "2e", 0, 0.5, 0.5], ["O", "2f", 0, 0.5, 0], ["O", "2g", 0, 0, 0.2499], ["O", "2h", 0.5, 0.5, 0.2441]], "relaxed_in": "r²SCAN+U (U = 1.7 eV on Mn)", "starting_structure": "a calculated one from the Materials Project"}, "values": {"magnetic_order": "antiferromagnetic", "kind_of_order_is_decided_in_this_method": true, "net_moment_μB_per_formula_unit": 0.0, "site_moments_μB": {"Mn": [4.14, -4.14], "O4": [0.04, -0.04]}, "list_of_orders": [{"order": "the ground state's order (spins opposed in all of the Mn–Mn pairs at 4.26 Å and none at 8.50 Å)", "energy_meV_per_magnetic_atom": -55}, {"order": "spins opposed in all of the Mn–Mn pairs at 4.26 Å and all at 8.50 Å", "energy_meV_per_magnetic_atom": -55}, {"order": "spins opposed in half of the Mn–Mn pairs at 4.26 Å and none at 8.50 Å", "energy_meV_per_magnetic_atom": -30}, {"order": "spins opposed in half of the Mn–Mn pairs at 4.26 Å and all at 8.50 Å", "energy_meV_per_magnetic_atom": -30}, {"order": "parallel spins", "energy_meV_per_magnetic_atom": 0}]}, "ground_state": {"method": "r²SCAN+U", "program": "dft", "energy_above_hull_meV_per_atom": 26}, "notes_on_the_results": {"notes": ["By their coarse meshes of k-points, the list's energies can be several meV off.", "Spins are opposed in all of the Mn–Mn pairs at 4.26 Å and in none at 6.02 Å. The spins form alternating (110) layers, 3.0 Å apart. The pairs that O bridges at over 140° are Mn–O–Mn at 4.26 Å (180°), all opposed.", "This is the lowest state found from six collinear starts. The list's distances and energies, per Mn, are from rougher runs with fewer k-points, on the structure relaxed from parallel spins. With the full k-points, and relaxed only where that promised a gain, this state lies 55 meV per Mn below parallel spins. Relaxing this order promised next to no gain, so its structure is the one to which the parallel start relaxed. The list leaves out further states, from −0.2 up."]}}